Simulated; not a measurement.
{"formula": "Rb2Ag2ThTe4", "space_group": "C2/m", "property": "relaxed structure and formation energy", "method": {"name": "r²SCAN+rVV10", "program": "our DFT code"}, "notes": ["A learned potential took the relaxation's first steps, and DFT finished it. No distortion of lower symmetry was looked for, except any that an order of spins or orbitals brings, so the crystal may be unstable against one.", "The values with spin–orbit coupling rest on a further run, with no atom moved. All the others leave it out. In our tests on ThN and ThTe, the coupling raised the formation energy by 0.01 eV per atom in our DFT code, but by 0.06 and 0.03 in VASP.", "The hull is built from a list of measured and predicted phases of these elements, in the same method. Most of those were relaxed by a learned potential and then loosely by DFT, which in a few left the potential's cell as it was.", "In our tests the cohesive energies of 22 transition metals missed by 0.4 eV per atom on average, and a compound carries its elements' errors in proportion.", "In our tests the cohesive energies of Th to Cm missed by up to 1 eV per atom.", "A label such as Te1 counts that element's sites, in the structure's order.", "The formation energy is relative to bcc Rb, fcc Ag, fcc Th and trigonal Te.", "Our list of phases has no other structure of this formula, so none was compared.", "Thorium has no stable isotope, so this crystal is radioactive.", "r²SCAN+rVV10 puts Cu's and Ag's filled d levels too high, so such a compound's gap is typically 0.6 to 1.1 eV too narrow, and can close."], "structure": {"cell": {"a": 16.466, "b": 4.545, "c": 8.642, "beta": 109.68}, "sites": [["Rb", "4i", 0.135, 0, 0.5706], ["Ag", "4i", 0.3157, 0, 0.0103], ["Th", "2a", 0, 0, 0], ["Te", "4i", 0.1981, 0, 0.1963], ["Te", "4i", 0.4853, 0, 0.2427]], "relaxed_in": "r²SCAN+rVV10", "before_relaxation": {"source": "a calculated one from the Alexandria database", "space_group": "C2/m", "cell": {"a": 16.657, "b": 4.612, "c": 8.761, "beta": 109.14}, "sites": [["Rb", "4i", 0.1368, 0, 0.5748], ["Ag", "4i", 0.3193, 0, 0.0121], ["Th", "2a", 0, 0, 0], ["Te", "4i", 0.1962, 0, 0.1906], ["Te", "4i", 0.487, 0, 0.2399]]}}, "values": {"formation_energy_eV_per_atom": -1.056, "energy_above_hull_meV_per_atom": 0, "cohesive_energy_eV_per_atom": 3.76, "band_gap_eV": 0.93, "gap_is_direct": true, "least_direct_gap_eV": 0.93, "density_g_per_cm3": 6.16, "volume_Å3_per_atom": 33.83, "magnetic_order": "none", "formation_energy_with_spin_orbit_eV_per_atom": -1.051, "band_gap_with_spin_orbit_eV": 0.87, "least_direct_gap_with_spin_orbit_eV": 0.87, "dimensions_of_bonding": 3, "is_polar": false, "nearest_neighbours_Å": {"Ag–Te": 2.84, "Th–Te": 3.13, "Rb–Te": 3.61}, "neighbours": {"Rb": "7 Te (2 at 3.61, 3 at 3.72 and 2 at 3.82 Å)", "Ag": "4 Te (1 at 2.84, 2 at 2.85 and 1 at 2.90 Å) and 2 Ag at 3.10 Å [AgTe₄ tetrahedron, angles 106 to 115°]", "Th": "6 Te (2 at 3.13 and 4 at 3.16 Å) [ThTe₆ octahedron, angles 86 to 94°]", "Te1": "3 Ag (2 at 2.85 and 1 at 2.90 Å), 1 Th at 3.13 Å and 3 Rb (2 at 3.61 and 1 at 3.72 Å)", "Te2": "1 Ag at 2.84 Å, 2 Th at 3.16 Å and 4 Rb (2 at 3.72 and 2 at 3.82 Å)"}, "shortest_distances_of_other_pairs_Å": {"Ag–Th": 3.82, "Rb–Ag": 3.96}, "lowest_mixture_of_other_formulas": [{"formula": "RbAgThTe3", "space_group": "Cmcm", "share_of_atoms": 0.667, "formation_energy_eV_per_atom": -1.185, "structure_is_from": "OQMD"}, {"formula": "RbAgTe", "space_group": "P6_3/mmc", "share_of_atoms": 0.333, "formation_energy_eV_per_atom": -0.747, "structure_is_from": "OQMD"}], "energy_above_that_mixture_meV_per_atom": -18}, "notes_on_the_results": {"notes": ["Through its 4 Te, Ag shares edges with 2 Ag and 2 Th, and corners with 2 Ag (Ag–Te–Ag 106°) and 1 Th. Through its 6 Te, Th shares edges with 4 Ag and 2 Th, and corners with 2 Ag. That count leaves out Rb.", "The relaxed crystal is itself among the listed phases, one from Alexandria.", "No moments survive from a start with parallel spins.", "The band gap is direct, at Γ."], "on_the_method": {"known_error": "On compounds with a large volume per atom in our tests, it missed measured formation enthalpies by 0.06 eV per atom and volumes by 1.7% on average. Its competing phases and elements may have used any of our builds. Put on one zero, their energies agreed within 0.13 meV per atom in nine of ten, but about one magnetic run in fifty ended in another state."}}, "run_times": {"relaxation_and_ground_state": ["The learned potential PET-MAD, first guess at the structure, which DFT may not use (9 atoms): 13 s on 4 vCPUs (AMD EPYC).", "Our DFT code, r²SCAN+rVV10 single point, 3 runs (9 atoms): from 19 s (48 k-points) to 43 s (128 k-points) on 4 vCPUs (Intel Xeon), summing to 97 s.", "Our DFT code, r²SCAN+rVV10 relaxation (9 atoms, 80 k-points, 5 steps): 28 s on 16 vCPUs (Intel Xeon).", "Our DFT code, r²SCAN+rVV10 single point with band energies (9 atoms, 80 k-points, bands at 141 k-points): 12 s on 16 vCPUs (AMD EPYC).", "Our DFT code, r²SCAN+rVV10 single point with band energies (9 atoms, 80 k-points, bands at 5 k-points): 29 s on 4 vCPUs (Intel Xeon).", "Our DFT code, r²SCAN+rVV10+SOC single point with band energies (9 atoms, 48 k-points, bands at 11 k-points): 15 s on 16 vCPUs (AMD EPYC).", "Together these used 24 vCPU-minutes."]}}